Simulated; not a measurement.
{"formula": "ZnBeTe2", "space_group": "Pmn2_1", "property": "point defect", "of": {"defect": "Al on Zn's site"}, "method": {"name": "r²SCAN+rVV10 supercell at one k-point, searched from several starting structures in PBEsol, corrected for its size, and set against HSE06's band edges", "program": "VASP 6.6.1, with our DFT code for the band edges and the permittivity, and pydefect 0.10.1 for the correction"}, "notes": ["Charges from +1 to −1 were calculated, in a supercell of 48 atoms whose images lie 9.9 Å apart. There, at one mean-value k-point, away from Γ, VASP relaxed twelve defect structures with PBEsol, and then, with r²SCAN+rVV10, the best at each charge that the defect held. A relaxation stops, often at its first step in the second functional, once it is predicted to gain under 4 meV more in the first or 8 meV in the second, and that gain is counted. One that runs out of steps may have up to 50 meV left. The size correction (after Kumagai and Oba) uses a static permittivity of 9.0 to 9.3 by axis.", "The remaining notes are on the crystal's structure and ground state.", "The gap in r²SCAN+rVV10 is typically 20 to 30% too narrow, by our tests.", "With spin–orbit coupling a gap in r²SCAN+rVV10 is usually too narrow, so it needn't be nearer the real one than the gap without."], "caution": "Some of these results are doubtful; see the notes after them.", "values": {"host_band_gap_eV": 2.57, "stable_charges": [1, -1], "transition_levels": [{"charges": "+1/-1", "above_valence_band_eV": 1.96, "below_conduction_band_eV": 0.61}], "formation_energy_with_fermi_level_at_valence_band_top_eV": {"+1": -0.64, "0": 1.64, "-1": 3.28}, "formation_energy_with_fermi_level_in_mid_gap_eV": 0.64, "growth_for_these_energies": {"favours_the_defect": "most", "chemical_potentials_from_elements_at_0_K_eV": {"Al": -0.01, "Zn": -0.15}, "in_equilibrium_with": ["the phases into which the crystal would decompose, in its place", "elemental Be", "solid BeTe from the Materials Project", "solid ZnTe from the Materials Project", "solid ZnAl₂Te₄ from the Materials Project"]}, "capture_of_a_carrier": {"charge_before": -1, "captures": "hole", "zero_phonon_line_eV": 1.64, "relaxation_energy_eV": 0.64, "mean_phonon_energy_meV": null, "huang_rhys_factor": null, "classical_barrier_to_nonradiative_capture_eV": null, "emission_peak_if_radiative_eV": 1.0, "emission_width_at_300_K_eV": 0.44}}, "structure": {"cell": {"a": 4.121, "b": 7.19, "c": 6.796}, "sites": [["Zn", "2a", 0, 0.0901, 0], ["Be", "2a", 0, 0.4222, 0.4972], ["Te", "2a", 0, 0.1013, 0.3837], ["Te", "2a", 0, 0.4316, 0.8623]], "relaxed_in": "r²SCAN+rVV10", "starting_structure": "a calculated one from the Alexandria database"}, "ground_state": {"method": "r²SCAN+rVV10", "program": "our DFT code", "energy_above_hull_meV_per_atom": 24, "magnetic_order": "none"}, "notes_on_the_results": {"notes": ["Aligned by the mean electrostatic potential, HSE06's valence-band top lies 0.27 eV below r²SCAN+rVV10's, and its conduction-band bottom 0.21 eV above r²SCAN+rVV10's, whose gap is 2.10 eV with the supercell's settings. These values leave out spin–orbit coupling, which narrows the ground state's gap by 0.25 eV. Unless it is said below, a deep level stays put while those edges move, so its depth changes by that edge's shift.", "The level (+1/−1) takes more than one electron at once (negative U), and there the charge 0 lies 0.32 eV higher.", "At a charge of +1, it has 4 Te at 2.59 to 2.65 Å, where Zn had 4 Te at 2.60 to 2.63 Å. At a charge of −1, it has 1 Be at 2.60 Å, 3 Te at 2.68 to 2.80 Å and 1 Zn at 2.90 Å, where Zn had 4 Te at 2.60 to 2.63 Å (of which 1 Te is now 4.21 Å away), and lies 1.9 Å off the site.", "These energies put the crystal 24 meV per atom above its competing phases of other formulas, which is within the functional's error, so it is taken as level with them, which narrows the chemical potentials' range or fixes them.", "At a charge of −1 the defect can capture a hole from the valence-band top, which frees 1.64 eV. The atoms then rearrange, by 11.0 amu^½ Å in mass-weighted distance, and give 0.64 eV to phonons, so the emission peaks at 1.00 eV. Of that relaxation, 0.04 eV is the correction for the cell's size, mostly for the ions' polarisation beyond it. The motion and its forces are only those within the cell. An atom moves by 1.5 Å or more, so that distance is too long if a like site lies nearer. By the forces that set off that motion, the phonons' mean energy is 19 meV, and so the Huang–Rhys factor is 33. That makes the band 0.26 eV wide at half its height in the cold, and 0.44 eV at 300 K. The two states' parabolas cross 0.39 eV up, which is the classical barrier to capture without light. Any error in HSE06's gap passes into these energies. This capture is at the level (0/−1), 1.64 eV above the valence-band top and 0.93 eV below the conduction-band bottom. That isn't among the levels above, since the state at a charge of 0 misses being stable by 0.32 eV where it comes nearest. In that state, with one unpaired electron and 41% of the atoms' spin on one Al and one Te, it has 4 Te at 2.66 to 2.73 Å, where Zn had 4 Te at 2.60 to 2.63 Å. One pair of parabolas doesn't describe so long a move, so the phonons' energy, the Huang–Rhys factor and the barrier can't be trusted. In our tests in GaN, this method's emission peaks were 0.15 to 0.9 eV too low.", "With the Fermi level less than 0.64 eV above the valence-band top its energy is below zero, so it would form until it had pushed the Fermi level back.", "Only the nearest neighbours are listed, so longer bonds may be left out. HSE06 often makes so wide a gap too narrow, by a few tenths of an eV or, in the widest, by over 2 eV, so levels may lie further from one edge or both than is given, and one just inside the true gap may be missed. The edges' error also passes into the formation energies of charged states, and of those with a shallow or localised carrier."], "on_the_method": {"known_error": "Twenty donors' levels were 0.15 eV from measured ones on average, but the seven deeper than 0.1 eV were 0.4 off and the worst 1.4; formation energies were 0.5 eV off for Schottky and Frenkel pairs, nearly all in halides, and a like calculation of neutral oxygen vacancies was 0.8 eV off."}}, "run_times": {"this_property": ["Our DFT code, r²SCAN single point, 2 runs (8 atoms): 4 s (54 k-points) and 10 s (180 k-points) on 4 vCPUs (AMD EPYC).", "Our DFT code, r²SCAN single point with band energies, 4 runs (8 atoms, 54 k-points): from 6 s (bands at 7 k-points) to 14 s (bands at 78 k-points) on 4 vCPUs (AMD EPYC), summing to 34 s.", "Our DFT code, HSE06 single point with band energies (8 atoms, 54 k-points, bands at 3 k-points): 48 s on 16 vCPUs (AMD EPYC).", "Our DFT code, r²SCAN single point with band energies (8 atoms, 108 k-points, bands at 4 k-points): 16 s on 4 vCPUs (AMD EPYC).", "Our DFT code, r²SCAN DFPT Γ-point phonons, permittivity and Born charges with their ground state (8 atoms, 72 k-points, further k-points of its own for the field's response): 38 s on 16 vCPUs (AMD EPYC).", "pydefect, finite-size charge corrections, 12 runs: 2 to 4 s each on 4 vCPUs, summing to 28 s.", "Its runs, timed or not, include those on the perfect crystal, and any on an element, but not those behind its hull of competing phases."]}}